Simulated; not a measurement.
{"series": "ZrO2 with n Ni on cation sites and n anion vacancies, in a cell of 32 formula units, stress-free", "what_changes": "the number n", "about": "These values are gathered from the members' own records, and the series may have further members that aren't given here. A pair of members is compared in the methods that have both. The methods disagree on it if two put it in opposite orders, each by more than any stated margin, and it's otherwise too close to tell if one is within that margin. Signs are counted likewise. A percentage is null where the mean size is within the margin. Agreement between methods doesn't show that they're right.", "quantities": [{"quantity": "the monoclinic (P2₁/c) phase's energy over the polar phase's, in meV per formula unit", "methods_and_checks": ["DFT, from structures that the learned potential PET-MAD proposed. Each semilocal functional has its own relaxations, and any other method is a single point on those of r²SCAN+rVV10. The nearest checks against measurements follow, for r²SCAN+rVV10. The tetragonal phase's energy over the monoclinic's at 0 K, against the heats of that change in hot HfO2 and ZrO2: 28% too high on 2 values (mark 30%); the change is 98% off. This missed our marks. Whether the dopants with which one lab found a high remanent polarisation (Y, La, Sr, Ba, Nd, Sm and Er) favour polar over monoclinic HfO2, at 6.25%, more than those with a low one (Al, Ga, In, Mg, Co and Ni): 42 of 42 pairs go the right way. This met our marks. The order within either group wasn't tested. Which way HfO2's phases move with more Y, Sr, Ba, Mg or Ce, against experiment: 5 of 6 go the right way. This met our marks. The wrong one is Mg's."], "members": [{"member": "n = 0 (Zr32O64)", "r²SCAN+rVV10": -34.2, "r²SCAN": -50.4, "PBEsol": -52.7, "LDA": -39.5, "HSE06": -62.7, "RPA@r²SCAN": -39.3}, {"member": "n = 1 (Zr31NiO63)", "r²SCAN+rVV10": -29.2, "r²SCAN": -44.8, "PBEsol": -45.1, "HSE06": -58.2}, {"member": "n = 2 (Zr30Ni2O62)", "r²SCAN": -54.7, "PBEsol": -56.3, "HSE06": -66.6}, {"member": "n = 3 (Zr29Ni3O61)", "note": "The polar phase isn't kept in LDA.", "r²SCAN": -32.5, "PBEsol": -33.6, "HSE06": -46.8}]}, {"quantity": "the tetragonal (P4₂/nmc) phase's energy over the polar phase's, in meV per formula unit", "methods_and_checks": ["DFT, from structures that the learned potential PET-MAD proposed. Each semilocal functional has its own relaxations, and any other method is a single point on those of r²SCAN+rVV10. The nearest checks against measurements follow, for r²SCAN+rVV10. The tetragonal phase's energy over the monoclinic's at 0 K, against the heats of that change in hot HfO2 and ZrO2: 28% too high on 2 values (mark 30%); the change is 98% off. This missed our marks. Whether the dopants with which one lab found a high remanent polarisation (Y, La, Sr, Ba, Nd, Sm and Er) favour polar over monoclinic HfO2, at 6.25%, more than those with a low one (Al, Ga, In, Mg, Co and Ni): 42 of 42 pairs go the right way. This met our marks. The order within either group wasn't tested. Which way HfO2's phases move with more Y, Sr, Ba, Mg or Ce, against experiment: 5 of 6 go the right way. This met our marks. The wrong one is Mg's."], "members": [{"member": "n = 0 (Zr32O64)", "r²SCAN+rVV10": 26.8, "r²SCAN": 30.4, "PBEsol": 26.0, "LDA": 10.1, "RPA@r²SCAN": 24.3}, {"member": "n = 1 (Zr31NiO63)", "r²SCAN+rVV10": 16.8, "r²SCAN": 23.0, "PBEsol": 18.3, "HSE06": 24.8}, {"member": "n = 2 (Zr30Ni2O62)", "r²SCAN": -12.8, "PBEsol": -18.0, "HSE06": -10.0}, {"member": "n = 3 (Zr29Ni3O61)", "note": "The polar phase isn't kept in LDA.", "r²SCAN": -31.5, "PBEsol": -35.8, "HSE06": -32.2}]}, {"quantity": "the polar phase's gap, in eV", "methods_and_checks": ["DFT, from structures that the learned potential PET-MAD proposed. Each semilocal functional has its own relaxations, and any other method is a single point on those of r²SCAN+rVV10. The gap counts a defect's level. The nearest checks against measurements follow. The HSE06 gap, against a film of Hf0.5Zr0.5O2: 6% too high on 1 value (mark 10%). This met our marks."], "members": [{"member": "n = 0 (Zr32O64)", "r²SCAN+rVV10": 4.4, "r²SCAN": 4.4, "PBEsol": 3.87, "LDA": 3.9, "HSE06": 5.52, "G₀W₀@r²SCAN": 5.76}, {"member": "n = 1 (Zr31NiO63)", "r²SCAN+rVV10": 2.64, "r²SCAN": 2.66, "PBEsol": 1.19, "LDA": 0.86, "HSE06": 4.5}, {"member": "n = 2 (Zr30Ni2O62)", "r²SCAN+rVV10": 2.34, "r²SCAN": 2.39, "PBEsol": 0.79, "LDA": 0.45, "HSE06": 4.4}, {"member": "n = 3 (Zr29Ni3O61)", "note": "The polar phase isn't kept in LDA.", "r²SCAN+rVV10": 2.28, "r²SCAN": 2.32, "PBEsol": 0.74, "HSE06": 4.5}], "agreement": {"margin": 0.03, "all methods": {"on_each_member's_sign": {"agree": 4, "disagree": 0}, "on_each_pair's_order": {"agree": 4, "disagree": 1, "too_close_to_tell": 1}}, "r²SCAN against r²SCAN+rVV10": {"on_each_member's_sign": {"agree": 4, "disagree": 0}, "on_each_pair's_order": {"agree": 6, "disagree": 0}, "mean_difference": 0.0275, "mean_absolute_difference_as_percent_of_the_mean_size": 0.9, "mean_absolute_difference_in_changes_between_members_as_percent_of_their_mean_size": 2.6}, "PBEsol against r²SCAN+rVV10": {"on_each_member's_sign": {"agree": 4, "disagree": 0}, "on_each_pair's_order": {"agree": 6, "disagree": 0}, "mean_difference": -1.27, "mean_absolute_difference_as_percent_of_the_mean_size": 43.5, "mean_absolute_difference_in_changes_between_members_as_percent_of_their_mean_size": 47.3}, "HSE06 against r²SCAN+rVV10": {"on_each_member's_sign": {"agree": 4, "disagree": 0}, "on_each_pair's_order": {"agree": 4, "disagree": 1, "too_close_to_tell": 1}, "mean_difference": 1.81, "mean_absolute_difference_as_percent_of_the_mean_size": 62.3, "mean_absolute_difference_in_changes_between_members_as_percent_of_their_mean_size": 52.6}, "LDA against r²SCAN+rVV10": {"on_each_member's_sign": {"agree": 3, "disagree": 0}, "on_each_pair's_order": {"agree": 3, "disagree": 0}, "mean_difference": -1.39, "mean_absolute_difference_as_percent_of_the_mean_size": 44.5, "mean_absolute_difference_in_changes_between_members_as_percent_of_their_mean_size": 67.5}}}, {"quantity": "the barrier to uniform reversal by the tetragonal structure, in meV per formula unit", "methods_and_checks": ["DFT, from structures that the learned potential PET-MAD proposed. Each semilocal functional has its own relaxations, and any other method is a single point on those of r²SCAN+rVV10. A barrier is its top over the starting state, so it leaves out the larger climb from any lower structure on the way. Barriers have no measured values. The nearest checks against measurements follow, for r²SCAN+rVV10. The steepest slope of a uniform reversal's energy against its polarisation, on the route where it's least, against the coercive fields along c of (111) HfO2 films with Ce, Y or Zr: 7.7 times as large on 5 values (mark 50%). This missed our marks. Films switch by nuclei and moving walls."], "members": [{"member": "n = 0 (Zr32O64)", "r²SCAN+rVV10": 42.2, "r²SCAN": 40.8, "PBEsol": 41.5, "LDA": 39.0, "HSE06": 41.1, "RPA@r²SCAN": 45.6}, {"member": "n = 1 (Zr31NiO63)", "note": "Its own record lists a doubt. The free path reaches the same state as the route by the tetragonal structure over a lower top whose rows are also in step, so that band's barrier may be only an upper bound. The rest of the free path needn't be uniform, though.", "PBEsol": 39.0, "LDA": 35.2}, {"member": "n = 2 (Zr30Ni2O62)", "r²SCAN": 22.4, "PBEsol": 21.5, "LDA": 15.6, "HSE06": 20.3}, {"member": "n = 3 (Zr29Ni3O61)", "note": "The polar phase isn't kept in LDA. Its own record lists a doubt. The free path reaches the same state as the route by the tetragonal structure over a lower top whose rows are also in step, so that band's barrier may be only an upper bound. The rest of the free path needn't be uniform, though.", "r²SCAN": 21.7, "PBEsol": 17.2, "HSE06": 20.7}]}, {"quantity": "the barrier to uniform reversal across the cation planes, in meV per formula unit", "methods_and_checks": ["DFT, from structures that the learned potential PET-MAD proposed. Each semilocal functional has its own relaxations, and any other method is a single point on those of r²SCAN+rVV10. A barrier is its top over the starting state, so it leaves out the larger climb from any lower structure on the way. Barriers have no measured values. The nearest checks against measurements follow, for r²SCAN+rVV10. The steepest slope of a uniform reversal's energy against its polarisation, on the route where it's least, against the coercive fields along c of (111) HfO2 films with Ce, Y or Zr: 7.7 times as large on 5 values (mark 50%). This missed our marks. Films switch by nuclei and moving walls."], "members": [{"member": "n = 0 (Zr32O64)", "r²SCAN+rVV10": 129.1, "r²SCAN": 142.4, "PBEsol": 134.8, "LDA": 130.7, "HSE06": 163.8, "RPA@r²SCAN": 144.0}, {"member": "n = 1 (Zr31NiO63)", "r²SCAN+rVV10": 129.8, "r²SCAN": 141.7, "PBEsol": 134.7, "LDA": 131.3, "HSE06": 160.9}, {"member": "n = 2 (Zr30Ni2O62)", "r²SCAN+rVV10": 142.6, "r²SCAN": 150.8, "PBEsol": 139.3, "LDA": 139.1, "HSE06": 166.9}, {"member": "n = 3 (Zr29Ni3O61)", "note": "The polar phase isn't kept in LDA.", "r²SCAN+rVV10": 141.6, "r²SCAN": 150.4, "PBEsol": 138.8, "HSE06": 168.6}], "agreement": {"margin": 2.0, "all methods": {"on_each_member's_sign": {"agree": 4, "disagree": 0}, "on_each_pair's_order": {"agree": 4, "disagree": 0, "too_close_to_tell": 2}}, "r²SCAN against r²SCAN+rVV10": {"on_each_member's_sign": {"agree": 4, "disagree": 0}, "on_each_pair's_order": {"agree": 4, "disagree": 0, "too_close_to_tell": 2}, "mean_difference": 10.6, "mean_absolute_difference_as_percent_of_the_mean_size": 7.8, "mean_absolute_difference_in_changes_between_members_as_percent_of_their_mean_size": 35.2}, "PBEsol against r²SCAN+rVV10": {"on_each_member's_sign": {"agree": 4, "disagree": 0}, "on_each_pair's_order": {"agree": 4, "disagree": 0, "too_close_to_tell": 2}, "mean_difference": 1.13, "mean_absolute_difference_as_percent_of_the_mean_size": 3.1, "mean_absolute_difference_in_changes_between_members_as_percent_of_their_mean_size": 66.3}, "HSE06 against r²SCAN+rVV10": {"on_each_member's_sign": {"agree": 4, "disagree": 0}, "on_each_pair's_order": {"agree": 4, "disagree": 0, "too_close_to_tell": 2}, "mean_difference": 29.3, "mean_absolute_difference_as_percent_of_the_mean_size": 21.6, "mean_absolute_difference_in_changes_between_members_as_percent_of_their_mean_size": 67.5}, "LDA against r²SCAN+rVV10": {"on_each_member's_sign": {"agree": 3, "disagree": 0}, "on_each_pair's_order": {"agree": 2, "disagree": 0, "too_close_to_tell": 1}, "mean_difference": -0.133, "mean_absolute_difference_as_percent_of_the_mean_size": 1.6}}}, {"quantity": "the barrier on the lowest free path found, in meV per formula unit", "methods_and_checks": ["DFT, from structures that the learned potential PET-MAD proposed. Each semilocal functional has its own relaxations, and any other method is a single point on those of r²SCAN+rVV10. A barrier is its top over the starting state, so it leaves out the larger climb from any lower structure on the way. On a free path the rows of atoms needn't reverse in step, so its barrier depends on the cell's size. The main method is r²SCAN+rVV10. The other methods have only the saddle that is highest in the main one. Barriers have no measured values. The nearest checks against measurements follow, for r²SCAN+rVV10. The steepest slope of a uniform reversal's energy against its polarisation, on the route where it's least, against the coercive fields along c of (111) HfO2 films with Ce, Y or Zr: 7.7 times as large on 5 values (mark 50%). This missed our marks. Films switch by nuclei and moving walls."], "members": [{"member": "n = 0 (Zr32O64)", "note": "Its rows are in step at its top.", "r²SCAN+rVV10": 42.2, "r²SCAN": 40.8, "PBEsol": 41.6, "LDA": 38.3, "HSE06": 40.9}, {"member": "n = 1 (Zr31NiO63)", "note": "Its rows are in step at its top.", "r²SCAN+rVV10": 31.3, "r²SCAN": 31.9, "PBEsol": 31.8, "LDA": 26.9}, {"member": "n = 2 (Zr30Ni2O62)", "r²SCAN+rVV10": 17.2, "r²SCAN": 18.2, "PBEsol": 17.3, "LDA": 12.9, "HSE06": 18.3}, {"member": "n = 3 (Zr29Ni3O61)", "note": "The polar phase isn't kept in LDA. Its rows are in step at its top. Not every route had a reversed state to search towards.", "r²SCAN+rVV10": 15.4, "r²SCAN": 16.4, "PBEsol": 11.9, "HSE06": 17.7}]}, {"quantity": "the polarisation that reverses by the tetragonal structure, in μC/cm²", "methods_and_checks": ["DFT, from structures that the learned potential PET-MAD proposed. Each semilocal functional has its own relaxations, and any other method is a single point on those of r²SCAN+rVV10. The nearest checks against measurements follow, for r²SCAN+rVV10. The polarisation by the tetragonal route, against spontaneous ones inferred from Y-doped HfO2 films: 12% off on 3 values (mark 20%). This met our marks. That polarisation, against √3 times the remanent one of (111) HfO2 films with Ce, Y or Zr: 2.1 times as large on 5 values (mark 20%); the changes are 46% off; 2 of 2 go the right way. This missed our marks. A remanent value counts only the part of a film that is polar and switches."], "members": [{"member": "n = 0 (Zr32O64)", "r²SCAN+rVV10": 53.7, "r²SCAN": 51.7, "PBEsol": 54.5, "LDA": 56.4}, {"member": "n = 1 (Zr31NiO63)", "r²SCAN+rVV10": 49.3, "r²SCAN": 47.4, "PBEsol": 50.2, "LDA": 50.8}, {"member": "n = 2 (Zr30Ni2O62)", "r²SCAN+rVV10": 44.2, "r²SCAN": 42.7, "PBEsol": 45.3, "LDA": 46.4}, {"member": "n = 3 (Zr29Ni3O61)", "note": "The polar phase isn't kept in LDA.", "r²SCAN+rVV10": 38.8, "r²SCAN": 38.6, "PBEsol": 40.4}], "agreement": {"margin": 0.3, "all methods": {"on_each_member's_sign": {"agree": 4, "disagree": 0}, "on_each_pair's_order": {"agree": 6, "disagree": 0}}, "r²SCAN against r²SCAN+rVV10": {"on_each_member's_sign": {"agree": 4, "disagree": 0}, "on_each_pair's_order": {"agree": 6, "disagree": 0}, "mean_difference": -1.4, "mean_absolute_difference_as_percent_of_the_mean_size": 3.0, "mean_absolute_difference_in_changes_between_members_as_percent_of_their_mean_size": 11.6}, "PBEsol against r²SCAN+rVV10": {"on_each_member's_sign": {"agree": 4, "disagree": 0}, "on_each_pair's_order": {"agree": 6, "disagree": 0}, "mean_difference": 1.1, "mean_absolute_difference_as_percent_of_the_mean_size": 2.4, "mean_absolute_difference_in_changes_between_members_as_percent_of_their_mean_size": 5.2}, "LDA against r²SCAN+rVV10": {"on_each_member's_sign": {"agree": 3, "disagree": 0}, "on_each_pair's_order": {"agree": 3, "disagree": 0}, "mean_difference": 2.13, "mean_absolute_difference_as_percent_of_the_mean_size": 4.3, "mean_absolute_difference_in_changes_between_members_as_percent_of_their_mean_size": 12.6}}}, {"quantity": "the polarisation that reverses across the cation planes, in μC/cm²", "methods_and_checks": ["DFT, from structures that the learned potential PET-MAD proposed. Each semilocal functional has its own relaxations, and any other method is a single point on those of r²SCAN+rVV10. The nearest checks against measurements follow, for r²SCAN+rVV10. The polarisation by the tetragonal route, against spontaneous ones inferred from Y-doped HfO2 films: 12% off on 3 values (mark 20%). This met our marks. That polarisation, against √3 times the remanent one of (111) HfO2 films with Ce, Y or Zr: 2.1 times as large on 5 values (mark 20%); the changes are 46% off; 2 of 2 go the right way. This missed our marks. A remanent value counts only the part of a film that is polar and switches."], "members": [{"member": "n = 0 (Zr32O64)", "r²SCAN+rVV10": 66.5, "r²SCAN": 67.8, "PBEsol": 66.2, "LDA": 66.1}, {"member": "n = 1 (Zr31NiO63)", "r²SCAN+rVV10": 66.3, "r²SCAN": 67.7, "PBEsol": 66.1, "LDA": 66.0}, {"member": "n = 2 (Zr30Ni2O62)", "r²SCAN+rVV10": 70.5, "r²SCAN": 71.3, "PBEsol": 70.4}, {"member": "n = 3 (Zr29Ni3O61)", "note": "The polar phase isn't kept in LDA.", "r²SCAN+rVV10": 72.5, "r²SCAN": 73.3, "PBEsol": 72.3}], "agreement": {"margin": 0.3, "all methods": {"on_each_member's_sign": {"agree": 4, "disagree": 0}, "on_each_pair's_order": {"agree": 5, "disagree": 0, "too_close_to_tell": 1}}, "r²SCAN against r²SCAN+rVV10": {"on_each_member's_sign": {"agree": 4, "disagree": 0}, "on_each_pair's_order": {"agree": 5, "disagree": 0, "too_close_to_tell": 1}, "mean_difference": 1.07, "mean_absolute_difference_as_percent_of_the_mean_size": 1.6, "mean_absolute_difference_in_changes_between_members_as_percent_of_their_mean_size": 10.2}, "PBEsol against r²SCAN+rVV10": {"on_each_member's_sign": {"agree": 4, "disagree": 0}, "on_each_pair's_order": {"agree": 5, "disagree": 0, "too_close_to_tell": 1}, "mean_difference": -0.2, "mean_absolute_difference_as_percent_of_the_mean_size": 0.3, "mean_absolute_difference_in_changes_between_members_as_percent_of_their_mean_size": 2.7}, "LDA against r²SCAN+rVV10": {"on_each_member's_sign": {"agree": 2, "disagree": 0}, "on_each_pair's_order": {"agree": 0, "disagree": 0, "too_close_to_tell": 1}, "mean_difference": -0.35, "mean_absolute_difference_in_changes_between_members_as_percent_of_their_mean_size": null}}}]}